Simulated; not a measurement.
{"formula": "Mg3MnCl8", "space_group": "R-3m", "property": "Bader charges", "method": {"name": "r²SCAN+U+rVV10 (U = 1.7 eV on Mn), with Bader's analysis of the density", "program": "our DFT code", "known_error": "In our tests on over 100 crystals, our DFT code's and VASP's mean charges of an element differed by 0.01 e in the median, and by about 0.3 e at most, in perchlorates, where our DFT code's match a calculation with all the electrons."}, "notes": ["A Bader charge is not an oxidation state: in a salt it's usually smaller, and in an alloy it also counts how the atoms share the space.", "Our own script averages the atoms' charges, and gives any maximum of the density on a bond between two like atoms of a non-metal or metalloid to those atoms.", "The remaining notes are on the crystal's structure and ground state.", "In our tests on five chlorides and bromides, the gap in r²SCAN with a U was up to 1.5 eV too narrow.", "r²SCAN+U+rVV10 can choose the wrong magnetic order, or give one to a crystal that really has none."], "structure": {"cell": {"a": 7.281, "c": 17.5}, "sites": [["Mg", "9d", 0.5, 0, 0.5], ["Mn", "3b", 0, 0, 0.5], ["Cl", "6c", 0, 0, 0.2448], ["Cl", "18h", 0.1645, 0.8355, 0.088]], "relaxed_in": "r²SCAN+U+rVV10 (U = 1.7 eV on Mn)", "starting_structure": "a calculated one from the Alexandria database"}, "values": {"mean_charges_e": {"Mg": 1.74, "Mn": 1.45, "Cl": -0.83}, "mean_basin_volumes_Å3": {"Mg": 5.4, "Mn": 11.1, "Cl": 29.9}}, "ground_state": {"method": "r²SCAN+U+rVV10", "program": "our DFT code", "energy_above_hull_meV_per_atom": 1, "magnetic_order": "antiferromagnetic"}, "notes_on_the_results": {"notes": ["The remaining notes are on the crystal's structure and ground state.", "The crystal's relaxation began in space group C2/m with 12 atoms in the primitive cell, and ended within 0.03 Å of the higher symmetry of space group R-3m.", "The spins lie 7.2 Å or more apart and hardly couple, so they would be paramagnetic at all but the lowest temperatures."]}, "run_times": {"this_property": ["Our DFT code, r²SCAN+U+rVV10 single point with Bader charges (24 atoms, 72 k-points, spin-polarised): 37 s on 16 vCPUs (Intel Xeon)."]}}